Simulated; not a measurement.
{"formula": "LiTlOs2O8", "space_group": "C2/m", "property": "Mössbauer parameters", "of": {"nucleus": "189Os"}, "method": {"name": "r²SCAN", "program": "dft", "known_error": "These runs use the DFT code's usual PAW data, as the ground state did."}, "notes": ["The parameters are for atoms at rest. Velocities are for the γ ray of 36.2 keV. The coupling is eQVzz, for the ground level's tabulated quadrupole moment Q of +860 mb (Stone, IAEA, INDC(NDS)-0833, 2021).", "The hyperfine field rests on the calculated magnetic order, leaves out its orbital and dipolar parts, which can be as large, and isn't given as a value. It has hardly been tested at this nucleus, and may be several times off.", "The isomer shift is against a source of ¹⁸⁹Ir, from the density at the nucleus by a straight line that is fitted to the measured shifts of 5 sites. So few sites, none of them in an alloy, make the known error itself unsure, and three of them are complex ions, which we calculated in salts of our own choice. We haven't compared this nucleus's calculated couplings with measured ones.", "Spin–orbit coupling is left out, which can move the gradients at and beside Tl and Os. In our tests it moved some heavy elements' by next to nothing, and Bi's in Bi₂Se₃ by over half.", "The gradients are those of the magnetic state, whose order, uneven filling of the orbitals or slight distortion can give a site a gradient or an asymmetry that the structure's symmetry forbids.", "The gradient at Os depends on how its open d shell is filled, which spin–orbit coupling, left out here, can change. In our tests on four salts of Fe with nearly degenerate d orbitals, the splittings were mostly 1.6 to 3 times too large.", "The remaining notes are on the crystal's structure and ground state.", "Without a U, r²SCAN can turn an insulating oxide or halide with moments into a metal.", "r²SCAN can give a metal moments that are too large, or that the real one lacks, and can choose the wrong order."], "caution": "The crystal's structure or ground state is in some doubt; see the notes after the results.", "values": {"sites": {"Os": {"isomer_shift_mm_per_s": -2.71, "quadrupole_coupling_mm_per_s": -5.94, "Vzz_1e21_V_per_m2": -8.34, "asymmetry": 0.23, "Vzz_axis": "along a", "contact_hyperfine_field_T": null}}}, "structure": {"cell": {"a": 8.377, "b": 5.961, "c": 7.909, "beta": 95.55}, "sites": [["Li", "2a", 0, 0, 0], ["Tl", "2c", 0, 0, 0.5], ["Os", "4i", 0.385, 0, 0.2094], ["O", "4i", 0.2441, 0, 0.0347], ["O", "4i", 0.3252, 0, 0.4144], ["O", "8j", 0.0092, 0.2486, 0.8027]], "relaxed_in": "r²SCAN", "starting_structure": "a calculated one from the Alexandria database"}, "ground_state": {"method": "r²SCAN", "program": "dft", "energy_above_hull_meV_per_atom": 47, "magnetic_order": "ferromagnetic", "kind_of_order_is_decided_in_this_method": false}, "notes_on_the_results": {"notes": ["At Os the calculation gives a contact hyperfine field of +8.5 T, counted as positive along the crystal's net spin moment.", "By Löwdin's projections in the DFT code, Os's d orbitals hold 5.54 electrons, and dxy + dx²−y² − (dxz + dyz)/2 − dz² is −0.35, with z along the axis of Vzz. These counts move charge from anions to cations, so they compare only between sites with like neighbours, and to about 0.03 electron. A positive imbalance makes Vzz more positive, but uneven p orbitals, which aren't counted, often outweigh it.", "The remaining notes are on the crystal's structure and ground state.", "The magnetic order is undecided, since the lowest states are too close to rank with confidence."]}, "run_times": {"this_property": ["r²SCAN single point with electric field gradients (12 atoms, 968 k-points, spin-polarised): 70 s on 16 vCPUs (Intel Xeon).", "r²SCAN single point with electric field gradients on a coarser k-mesh as a check (12 atoms, 480 k-points, spin-polarised): 3.1 min on 4 vCPUs (Intel Xeon).", "r²SCAN single point (12 atoms, 480 k-points, spin-polarised): 28 s on 16 vCPUs (AMD EPYC).", "Together these used 39 vCPU-minutes."]}}